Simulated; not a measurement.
{"formula": "AgIn4F12", "space_group": "I4/mmm", "property": "optical response and colour of a metal", "method": {"name": "r²SCAN", "program": "dft", "known_error": "In our tests on 21 metals, its reflectance near 633 nm missed the measured one by 4 percentage points in the median, but by 19 to 28 in copper, TiN and AuAl₂, and in an earlier test by 38 in VN."}, "notes": ["The spectrum is that of independent particles, without local fields or spin–orbit coupling. The free electrons' damping isn't calculated, but taken as 0.1 eV. The transitions between bands are smeared by 0.1 eV, and their lifetimes, which would smooth peaks and dips, are left out.", "A reflectance is a flat surface's at normal incidence, and the colour is that of its mirror reflection in daylight. They and ε are means over polarisations. The film is free-standing and has that mean ε, and the sunlight is AM1.5G. The sphere is far smaller than the wavelength, and a value for a range is a mean over photon energy.", "The lowest plasmon is taken as the first energy at which ε₁ rises through zero with an ε₂ under 2, or under 5 if that zero is sharp. The strongest peak of energy loss can lie far higher."], "caution": "The crystal's structure or ground state is in some doubt; see the notes after the results.", "structure": {"cell": {"a": 8.303, "c": 8.115}, "sites": [["Ag", "2a", 0, 0, 0], ["In", "8f", 0.25, 0.25, 0.25], ["F", "8h", 0.2943, 0.2943, 0], ["F", "16n", 0, 0.2477, 0.1976]], "relaxed_in": "r²SCAN", "starting_structure": "a calculated one from the Alexandria database"}, "values": {"unscreened_plasma_energy_of_free_electrons_eV": 2.62, "polarisation_of_plasmon_and_onset": "none, as they are those of the mean ε", "lowest_plasmon_eV": 1.81, "interband_onset_eV": 7.91, "width_of_clear_window_above_plasmon_eV": 6.1, "reflectance_percent": {"450 nm": 0, "550 nm": 1, "633 nm": 8, "650 nm": 12}, "permittivity_at_633_nm": {"ε1": 0.32, "ε2": 0.22}, "interband_ε2": {"0.5 eV": 0.0, "0.75 eV": 0.16, "1 eV": 0.42, "1.25 eV": 0.42, "1.5 eV": 0.29, "2 eV": 0.12, "3 eV": 0.02, "5 eV": 0.11}, "colour_CIELAB": {"L*": 14, "a*": 32, "b*": 17, "C*": 36}, "sunlight_absorbed_by_an_opaque_piece_percent": 61, "daylight_through_a_10_nm_film_percent": 98, "width_of_hyperbolic_range_eV": 0.0, "absorption_of_a_small_sphere_in_water_um2_per_um3": {"400 to 700 nm": 1.7, "700 to 1350 nm": 37}, "mean_interband_ε2_from_800_to_2500_nm": 0.29}, "ground_state": {"method": "r²SCAN", "program": "dft", "energy_above_hull_meV_per_atom": 115, "magnetic_order": "none"}, "notes_on_the_results": {"notes": ["The free electrons' plasma energy is 2.62 eV (2.6 across c and 2.7 along c). With the transitions between bands, the lowest plasmon lies at 1.81 eV, where the mean ε₁ rises through zero and ε₂, with the free electrons' part, is 0.28. By axis, the lowest plasmons are: 1.80 eV across c and 1.83 eV along c.", "Up to 8 eV, the mean ε₂ of the transitions between bands has a local peak of 0.44 at 1.1 eV. It first reaches 1 at 7.91 eV. It stays under 1 from the plasmon up to 7.91 eV, which is a clear window of 6.10 eV.", "At 633 nm, depending on the polarisation, it reflects 7% across c and 9% along c, a contrast of 2 points.", "Between 0.5 and 5 eV, a small sphere of it in water absorbs with its most prominent peak at 1.09 eV, where its cross-section for each volume is 116 μm² per μm³ and ε is −3.6 + 0.83i for the polarisation that absorbs most. The sphere's plasmon needs ε₁ near −3.5 and a small ε₂.", "The remaining notes are on the crystal's structure and ground state.", "The ground state's Fermi level lies about 1.5 eV above a gap of about 2.1 eV, with 1 electron between them for every 17 atoms.", "In our runs, under 1% of the halogen-rich crystals that began from a measured structure were metals without moments. So the real crystal may distort, split its valences or take moments, and have a gap, though HSE06 seldom opened one in such a metal's own structure."]}, "run_times": {"this_property": ["r²SCAN single point with independent-particle optics (17 atoms, 6×6×6 k-mesh, 162 bands, k·p interpolation between the k-points): 1.9 min on 4 vCPUs (AMD EPYC)."]}}